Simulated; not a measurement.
{"formula": "Ba3TiSn2O9", "space_group": "P-3m1", "property": "lattice thermal conductivity", "of": {"temperature_K": 300}, "method": {"name": "the phonons' Boltzmann equation with three-phonon, four-phonon and isotope scattering, and wave-like tunnelling between branches, on forces from r²SCAN", "program": "The DFT code, phono3py 4.13 and FourPhonon 1.3, with our own scripts for the force constants", "known_error": "In our test of r²SCAN near 300 K on 44 crystals that are bonded in three dimensions, it lay typically 13% above single crystals' measured values and 50% above polycrystals', and one in ten was off by a factor of 2."}, "notes": ["The crystal is taken as perfectly ordered, and any mixing of its elements on one kind of site, as in a solid solution, would usually lower the conductivity, and greatly if their masses differ widely.", "The conductivity is a mean over directions, for the perfect lattice as it is at 0 K, whether or not that survives to this temperature.", "The force constants were fitted to the forces in 84 randomly displaced supercells, with Born charges found by perturbation theory with r²SCAN.", "The strongest bonds set the cubic forces' share, which says little of a loosely held atom.", "The carriers' medians are weighted by the heat that each mode carries, and that of the free path needn't be the product of the other two. These medians follow whichever modes still carry the heat, so more scattering can raise them.", "Branches are counted from the lowest at each wavevector.", "The phonons' mesh has 567 wavevectors, and a listed mode's share of the heat is that of all its equivalent wavevectors together. The modes nearest Γ also stand for the longer waves that the mesh misses, so their shares, and those of the lowest frequencies, depend on the mesh.", "Tunnelling between branches is in the conductivity, and is left out of the shares of the heat and of the medians.", "An element's sites are numbered in the order in which the structure lists them.", "Wavevectors q are in the reciprocal axes of the conventional cell.", "The values leave out spin–orbit coupling.", "The remaining notes are on the crystal's structure and ground state.", "In a wide-gap oxide of Ti, V, Nb, Ta, Mo or W, the gap in r²SCAN is typically 0 to 15% below the measured edge of absorption, by our tests."], "values": {"conductivity_W_per_m_K": 6.8, "isotopically_pure_conductivity_W_per_m_K": 6.8, "conductivity_in_100_nm_grains_W_per_m_K": 4.4, "frequency_below_which_heat_is_carried_in_100_nm_grains_cm-1": {"50%": 91, "90%": 266}, "percent_of_heat_by_the_lowest_three_branches_in_100_nm_grains": 53, "lattice_thermal_diffusivity_mm2_per_s": 2.7, "isochoric_heat_capacity_MJ_per_m3_K": 2.5, "heat_carriers": {"median_free_path_nm": 49, "median_speed_km_per_s": 3.3, "median_lifetime_ps": 15, "percent_of_heat_capacity_that_carries_half_the_heat": 0.6}, "frequency_below_which_heat_is_carried_cm-1": {"50%": 64, "90%": 222}, "percent_of_heat_by_frequency_cm-1": {"0 to 50": 37, "50 to 100": 34, "100 to 150": 6, "150 to 200": 11, "200 to 250": 5, "250 to 300": 3, "over 300": 4}, "percent_of_heat_by_branch": {"1": 19, "2": 24, "3": 27, "4": 1, "5": 1, "6": 1, "7 to 45": 27}, "modes_that_carry_the_most_heat": [{"branch": 3, "at": "q = (1/9, 0, 0)", "equivalent_wavevectors": 6, "frequency_cm-1": 49, "speed_km_per_s": 6.3, "lifetime_ps": 39, "percent_of_heat": 9.9}, {"branch": 2, "at": "q = (1/9, 0, 0)", "equivalent_wavevectors": 6, "frequency_cm-1": 29, "speed_km_per_s": 3.8, "lifetime_ps": 48, "percent_of_heat": 4.3}, {"branch": 3, "at": "q = (0, 0, 1/7)", "equivalent_wavevectors": 2, "frequency_cm-1": 45, "speed_km_per_s": 6.5, "lifetime_ps": 48, "percent_of_heat": 4.2}, {"branch": 3, "at": "q = (1/9, 0, 1/7)", "equivalent_wavevectors": 6, "frequency_cm-1": 65, "speed_km_per_s": 6.0, "lifetime_ps": 21, "percent_of_heat": 3.9}, {"branch": 1, "at": "q = (1/9, 0, 0)", "equivalent_wavevectors": 6, "frequency_cm-1": 28, "speed_km_per_s": 3.6, "lifetime_ps": 38, "percent_of_heat": 3.1}, {"branch": 1, "at": "q = (0, 1/9, 1/7)", "equivalent_wavevectors": 6, "frequency_cm-1": 39, "speed_km_per_s": 3.6, "lifetime_ps": 41, "percent_of_heat": 2.9}, {"branch": 2, "at": "q = (0, 1/9, 1/7)", "equivalent_wavevectors": 6, "frequency_cm-1": 39, "speed_km_per_s": 3.7, "lifetime_ps": 40, "percent_of_heat": 2.9}, {"branch": 3, "at": "q = (0, 1/9, 1/7)", "equivalent_wavevectors": 6, "frequency_cm-1": 63, "speed_km_per_s": 5.7, "lifetime_ps": 16, "percent_of_heat": 2.7}], "heat_capacity_weighted_anharmonic_linewidth_percent_of_frequency": 2.3, "cubic_forces_at_classical_thermal_displacements_percent_of_harmonic": 15, "four_phonon_percent_of_heat_carrying_phonons_scattering": 6, "tunnelling_percent_of_conductivity": 9}, "structure": {"cell": {"a": 5.777, "c": 7.077}, "sites": [["Ba", "1a", 0, 0, 0], ["Ba", "2d", "1/3", "2/3", 0.3347], ["Ti", "1b", 0, 0, 0.5], ["Sn", "2d", "1/3", "2/3", 0.829], ["O", "3e", 0.5, 0, 0], ["O", "6i", 0.1626, 0.8374, 0.6613]], "relaxed_in": "r²SCAN", "starting_structure": "a calculated one from the Alexandria database"}, "ground_state": {"method": "r²SCAN", "program": "dft", "energy_above_hull_meV_per_atom": 0, "magnetic_order": "none"}, "notes_on_the_results": {"notes": ["The conductivity is the same in every direction, to within 0.1%.", "The conductivity would be 6% higher without four-phonon scattering, and unchanged in the relaxation-time approximation.", "Our own correction for the longest sound waves, which phono3py's mesh samples poorly, gives 15% of the conductivity.", "The grains' walls are taken to scatter every phonon. The conductivity in grains includes 0.58 W/(m K) of tunnelling, which was calculated again with the walls' scattering added to the modes' widths.", "Tunnelling isn't calculated again for the mean values without four-phonon scattering and with one isotope of each element, but is held at 0.58 W/(m K).", "By the fitted force constants, the lowest optical mode at Γ is 100 cm⁻¹, moving the atoms mostly along c, with 93% of its kinetic energy on Ba (73% on Ba1 and 20% on Ba2); and the lowest mode of the waves that double the cell, at A, is 75 cm⁻¹, moving the atoms mostly perpendicular to c, with 68% of its kinetic energy on Ba (43% on Ba1 and 25% on Ba2) and 23% on Sn. A mode can be low because its atoms are heavy, so these shares needn't show which atom is held most loosely.", "A separate calculation of its harmonic spectrum, by frozen waves, found no imaginary mode at its own wavevectors."]}, "run_times": {"this_property": ["Drawing of randomly displaced supercells: 2 s on 4 vCPUs (AMD EPYC).", "r²SCAN single point, 72 runs: from 7 s (60 atoms, 6 k-points) to 18 s (75 atoms, 9 k-points) on 16 vCPUs (AMD EPYC), summing to 13 min.", "r²SCAN single point, 16 runs (45 atoms): from 16 s (6 k-points) to 23 s (9 k-points) on 4 vCPUs (AMD EPYC), summing to 5.2 min.", "r²SCAN DFPT permittivity and Born charges with their ground state (15 atoms, 4×4×4 k-mesh, further k-points of its own for the field's response): 13 s on 16 vCPUs (AMD EPYC).", "phono3py and FourPhonon, phonon Boltzmann transport with three-phonon scattering and randomly sampled four-phonon processes, after a fit of force constants to given forces (15 atoms, 567 three-phonon q-points): 4.3 min on 16 vCPUs (AMD EPYC).", "Together these used 5.1 vCPU-hours."]}}